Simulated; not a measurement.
{"formula": "PuGa", "space_group": "Immm", "property": "plasma frequency and Fermi velocity", "method": {"name": "r²SCAN", "program": "The DFT code and BoltzTraP2 26.3.1", "known_error": "In our tests on 28 metals, its plasma frequencies missed the measured ones by 13% in the median and were mostly too high, most of all in the magnets Fe and FeSn, at 1.7 and 2.6 times the measured."}, "notes": ["BoltzTraP2 interpolated the bands from 1331 irreducible k-points. The sums over the Fermi surface are at 300 K, without spin–orbit coupling. The plasma frequency is Drude's, unscreened. All electrons are taken to have one mean free path λ, which isn't calculated. Correlations that make electrons heavier are left out.", "In reality an actinide's 5f bands are much changed by spin–orbit coupling and by correlation, which are left out, so these figures are only a rough guide wherever those bands reach the Fermi level.", "These are the figures of the magnetic order that is given, and can change much with that order.", "The remaining notes are on the crystal's structure and ground state.", "A partly filled 5f shell has several states in r²SCAN, and a calculation can end in one that is up to 0.1 eV per atom above the lowest, with another gap and another ranking of the magnetic orders. In our tests, r²SCAN's volumes for metals with moments on plutonium ran from 6% too small to 10% too large. An order of the 5f electrons can distort a crystal far more here than it really does: in our tests it strained a cubic one by 3.5%.", "The ground state's moments on plutonium are the spins alone, without the orbital moments that spin–orbit coupling brings. The real moments on plutonium, and their order, may be quite different, and in many such metals they vanish.", "DFT can miss strong correlation in the 5f bands of plutonium, so the real states at the Fermi level may be quite different.", "r²SCAN can give a metal moments that are too large, or that the real one lacks, and can choose the wrong order."], "caution": "The crystal's structure or ground state is in some doubt; see the notes after the results.", "values": {"plasma_frequency_eV": 2.52, "rms_fermi_velocity_1e5_m_per_s": 2.14, "resistivity_times_mean_free_path_1e-16_ohm_m2": 24.9, "lowest_plasma_frequency_eV": 2.27, "highest_plasma_frequency_eV": 2.74, "resistivity_times_mean_free_path_along_best_axis_1e-16_ohm_m2": 19.3, "resistivity_times_mean_free_path_along_worst_axis_1e-16_ohm_m2": 32.5, "spin_polarisation_of_current_percent": -60}, "structure": {"cell": {"a": 6.341, "b": 6.755, "c": 8.311}, "sites": [["Pu", "4i", 0, 0, 0.1943], ["Pu", "4j", 0.5, 0, 0.2373], ["Ga", "8n", 0.2892, 0.3049, 0]], "relaxed_in": "r²SCAN", "starting_structure": "a measured one from the Crystallography Open Database"}, "ground_state": {"method": "r²SCAN", "program": "dft", "energy_above_hull_meV_per_atom": 0, "magnetic_order": "ferromagnetic", "kind_of_order_is_decided_in_this_method": false}, "notes_on_the_results": {"notes": ["The plasma frequency is 2.74 eV along a, 2.52 along c and 2.27 along b, with a root mean square of 2.52.", "The resistivity times λ is 19.3 × 10⁻¹⁶ Ω m² along a, 26.2 along c and 32.5 along b, with a harmonic mean of 24.9.", "The mean plasma frequency is 1.13 eV for the majority spin and 2.25 eV for the minority spin, which add in squares. In these sums the two spins have 0.98 and 0.19 states per eV and atom, with root-mean-square velocities of 1.05 and 4.76 × 10⁵ m/s. With one relaxation time, the current's spin polarisation is 60%, in favour of the minority spin.", "The remaining notes are on the crystal's structure and ground state.", "The crystal's relaxation began in space group I4/mmm with 8 atoms in the primitive cell, and didn't keep that symmetry.", "The magnetic order is undecided, since the lowest states are too close to rank with confidence."]}, "run_times": {"this_property": ["r²SCAN single point with band energies, 9 runs (8 atoms, 8×8×8 k-mesh, spin-polarised): from 92 s (bands at 77 k-points) to 2.0 min (bands at 444 k-points) on 16 vCPUs (AMD EPYC), summing to 16 min.", "BoltzTraP2, band interpolation and Boltzmann transport, 4 runs (8 atoms, 21 bands): from 14 s (188 irreducible k-points) to 23 s (1,331 irreducible k-points) on 4 vCPUs, summing to 74 s.", "Together these used 4.5 vCPU-hours."]}}